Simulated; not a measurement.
{"title": "On α-cristobalite SiO₂(101) with 4.9 F per nm², one Si atom takes 1 NMe₂ in exchange for the surface's halide", "sort": "ligand exchange", "process": "A model of a step in thermal atomic layer etching. Materials and reagents are varied systematically, so this pair needn't be a known or workable etch.", "surface": "α-cristobalite SiO₂(101) with 4.9 F per nm². The reacting atom is one of the top Si atoms, chosen for its bonds to F. It starts with 3 O and 1 F as neighbours, of which 1 F is terminal.", "notation": "Each energy is that of its equation's right side less the left, so it's negative where energy is released. What isn't in square brackets is a gas. NMe₂ is dimethylamide.", "series": [{"series": "On fluorides and fluorinated surfaces, a metal atom takes 1 NMe₂ in exchange for the surface's halide", "what_changes": "the surface", "here": "α-cristobalite SiO₂(101) with 4.9 F per nm²"}, {"series": "On α-cristobalite SiO₂(101) with 4.9 F per nm², one Si atom takes 1 of an anionic ligand in exchange for the surface's halide", "what_changes": "the ligand", "here": "NMe₂"}], "method": {"slab": "The slab was cut from the bulk crystal, with two sheets of tetrahedra. Its lowest layers are held at the bulk's places, and their cut bonds are capped with H. Its top was annealed with the learned potential PET-MAD-S 1.6, and r²SCAN+rVV10 then chose among several forms. For this record DFT relaxed all but the 40 held atoms of the slab's 104 (Si₃₂H₈O₅₆F₈), in a periodic cell of 12.86 by 12.86 Å at 99° (1.63 nm²) that is 27.5 Å high.", "dft": "Plane-wave PAW DFT in our DFT code, with a cutoff of 570 eV (around which the plane waves fade out), the Γ point alone, Gaussian smearing of 0.02 eV and a dipole correction. Each gas is one molecule in a box, at the same cutoff. Structures were converged on r²SCAN+rVV10's own forces, to 0.03 eV/Å unless a doubt says otherwise, by our optimiser, in which a learned potential only chooses the next point. Each energy is then a single point with a search for lower electronic states, magnetic ones included. The values in HSE06-D3(BJ), rev-vdW-DF2, RPBE and ωB97M-V are such single points on r²SCAN+rVV10's structures, and not those methods' own minima or saddles. RPBE has no dispersion term, so can put a state that dispersion binds, as it does a large adsorbed molecule, far too high.", "search": "Each changed surface was searched with the potential PET-MAD-S 1.6, learned from r²SCAN without spin, with D3(BJ) added, in 144 relaxations from random starts, short hot dynamics, ligands placed anew and hops of anions. Only forms in which every ligand is whole and bonded to the reacting atom, and no other metal atom has moved by over 1.6 Å, were counted. Molecules' shapes and spins were searched with the learned potential OrbMol-v2. DFT relaxed the lowest one or few of each, and its own lowest is given. A lower form may exist."}, "known_errors": ["This sort missed our check against the temperatures at which chlorosilanes and TiCl₄ begin to etch fluoride powders, which tests only an order. Over 17 cases, the energy of an atom's whole removal from one flat face in r²SCAN+rVV10 put 28 of 38 like pairs (74%) in the measured order, where the mark was 75% and chance gives 50%. Those cases rest on seven slabs, and no other ligand or sort of surface was tested.", "A search with twice the effort and another seed led DFT to a form of one of the changed surfaces over 0.1 eV lower in 11 of 46 repeated cases (by up to 1.33 eV). Those repeats were made without any deeper search. On halides, slabs with 1.5 to 2.1 times the atoms changed 12 cases' energies by 0.076 eV on average (2.1% of their mean size), and by at most 0.22. VASP, on the same structures and where it found the same total moments, changed 26 cases' energies by 0.035 eV on average (1.3% of their mean size), and by at most 0.18. A finer k-mesh changed 24 cases' energies by 0.007 eV on average (0.2% of their mean size), and by at most 0.08.", "With two or more ligands on the atom, one search alone can miss a far lower form. ", "Molecules and crystals passed our check of the changes between like cases, against measured or tabulated enthalpies, which include the vibrations that these energies lack. r²SCAN+rVV10's mean errors, with their shares of the enthalpies' mean size, were 0.17 eV (5%) for 19 sublimations of halides, 0.10 eV (9%) for 13 gaseous dimers and adducts, 0.31 eV (33%) for 9 gas reactions that each exchange two to four F for Cl (half of it from InF₃ alone) and 0.33 eV (35%) for 4 reactions that form gaseous acetylacetonates. In the first two groups its values mostly lie above the enthalpies. On r²SCAN+rVV10's structures the four shares were 4, 8, 50 and 52% in HSE06-D3(BJ); 11, 10, 39 and 46% in rev-vdW-DF2; 43, 42, 41 and 53% in RPBE; 4, 5, 35 and 24% in ωB97M-V.", "Energies are electronic ones, extrapolated to no smearing, with no zero-point, thermal or entropy terms and no spin–orbit coupling. They hold for this slab and coverage, and the slab's size wasn't varied for this case.", "These are differences between minima. No barrier was calculated, nor any decomposition of the ligands, and each gas is the one written molecule, though some would condense or form larger ones."], "values": [{"quantity": "energy to take up the last ligand from its acid", "definition": "[the starting surface] + HNMe₂ → [the surface with 1 NMe₂ on its Si atom and 1 F fewer] + HF", "eV": {"r²SCAN+rVV10": 0.69, "HSE06-D3(BJ)": 0.57, "rev-vdW-DF2": 0.61, "RPBE": 1.0, "ωB97M-V": 0.59}, "agreement": "The 4 methods with dispersion agree on the sign, and span 0.12 eV, or 17% of r²SCAN+rVV10's value. RPBE, without dispersion, has the same sign as r²SCAN+rVV10."}, {"quantity": "energy to take up the last ligand from another reagent", "definition": "[the starting surface] + Ga(NMe₂)₃ → [the surface with 1 NMe₂ on its Si atom and 1 F fewer] + GaF(NMe₂)₂", "eV": {"r²SCAN+rVV10": -0.04, "HSE06-D3(BJ)": -0.12, "rev-vdW-DF2": -0.08, "RPBE": 0.08, "ωB97M-V": -0.1}, "agreement": "The 4 methods with dispersion agree on the sign, and span 0.08 eV. RPBE, without dispersion, has the opposite sign to r²SCAN+rVV10."}], "states": {"about": "All of these are r²SCAN+rVV10's, unless a key names another method. An atom's number is its place in the cell, and a bonded neighbour is any atom within about 1.3 times the sum of the covalent radii. A slab's gap and edges are those of the whole thin slab at its k-points, surface states and underside included, so they aren't the material's own. The dipole is the whole cell's, and is positive where its positive end is on top. Numbers differ from state to state. Positions are those of the reacting atom, its ligands and their bonded neighbours, or of the atoms around a vacancy, with the vacuum along +z.", "each": [{"state": "the starting surface", "formula": "Si₃₂H₈O₅₆F₈", "bonded_neighbours_Å": {"Si82": "F102 1.57, O86 1.61, O80 1.61, O58 1.62"}, "bonds_that_tie_it_to_the_surface_Å": {"Si82": [1.61, 1.61, 1.62]}, "bader_charges_e": {"Si82": 3.37}, "gap_eV": {"r²SCAN+rVV10": 7.07, "HSE06-D3(BJ)": 8.23}, "band_edges_from_the_vacuum_eV": {"r²SCAN+rVV10": {"highest_filled": -9.39, "lowest_empty": -2.32}, "HSE06-D3(BJ)": {"highest_filled": -10.29, "lowest_empty": -2.06}}, "dipole_e_Å": -1.07, "positions_Å": "O58 3.66 1.54 11.73; O80 2.19 3.58 12.39; Si82 3.50 2.74 12.79; O86 4.80 3.69 12.83; F102 3.30 2.15 14.23"}, {"state": "the surface with 1 NMe₂ on its Si atom and 1 F fewer", "formula": "Si₃₂C₂H₁₄NO₅₆F₇", "bonded_neighbours_Å": {"Si82": "O80 1.63, O86 1.63, O58 1.63, N104 1.68"}, "bonds_that_tie_it_to_the_surface_Å": {"Si82": [1.63, 1.63, 1.63]}, "ligands'_bonds_to_metal_atoms_Å": ["NMe₂: N104–Si82 1.68"], "rise_from_its_starting_place_Å": 0.1, "bader_charges_e": {"Si82": 3.32, "N104": -1.59, "sum over the ligands": -0.76}, "gap_eV": {"r²SCAN+rVV10": 4.2, "HSE06-D3(BJ)": 5.19}, "band_edges_from_the_vacuum_eV": {"r²SCAN+rVV10": {"highest_filled": -6.08, "lowest_empty": -1.88}, "HSE06-D3(BJ)": {"highest_filled": -6.81, "lowest_empty": -1.62}}, "dipole_e_Å": -0.67, "positions_Å": "O58 3.70 1.53 11.81; O80 2.26 3.66 12.35; Si82 3.49 2.74 12.89; O86 4.84 3.65 12.86; N104 3.10 2.18 14.42; C105 2.15 2.84 15.32; C106 3.96 1.24 15.13; H107 2.68 3.38 16.11; H108 1.50 2.10 15.78; H109 1.53 3.55 14.77; H110 4.54 1.75 15.91; H111 4.67 0.77 14.44; H112 3.37 0.45 15.59"}, {"state": "HNMe₂", "formula": "C₂H₇N", "bonded_neighbours_Å": {"H1": "N2 1.01"}, "bader_charges_e": {"H1": 0.34, "N2": -1.03}}, {"state": "HF", "formula": "HF", "bonded_neighbours_Å": {"H1": "F2 0.92"}, "bader_charges_e": {"H1": 0.72, "F2": -0.72}}, {"state": "Ga(NMe₂)₃", "formula": "GaC₆H₁₈N₃", "bonded_neighbours_Å": {"Ga1": "N11 1.81, N20 1.81, N2 1.81"}, "bader_charges_e": {"Ga1": 1.65, "N20": -1.27}}, {"state": "GaF(NMe₂)₂", "formula": "GaC₄H₁₂N₂F", "bonded_neighbours_Å": {"Ga1": "F2 1.76, N3 1.79, N12 1.79"}, "bader_charges_e": {"Ga1": 1.75, "F2": -0.75, "N12": -1.28}}]}, "run_times": ["r²SCAN+rVV10 relaxation in our DFT code, with the learned potential PET-MAD choosing the steps, 2 runs (104 to 112 atoms): 38 to 76 s each on 16 vCPUs (AMD EPYC, Intel Xeon).", "r²SCAN+rVV10 single point in our DFT code, with a search for lower electronic states, 2 runs (104 to 112 atoms): 71 to 137 s each on 16 vCPUs (AMD EPYC, Intel Xeon).", "search for low forms with the learned potential PET-MAD and D3(BJ) (104 atoms): 2,280 s on 32 vCPUs (AMD EPYC).", "rev-vdW-DF2 single point in our DFT code, with a search for lower electronic states, 2 runs (104 to 112 atoms): 32 to 157 s each on 16 vCPUs (AMD EPYC, Intel Xeon).", "RPBE single point in our DFT code, with a search for lower electronic states, 2 runs (104 to 112 atoms): 24 to 103 s each on 16 vCPUs (AMD EPYC, Intel Xeon).", "HSE06-D3(BJ) single point in our DFT code, with a search for lower electronic states, 2 runs (104 to 112 atoms): 127 to 244 s each on 16 vCPUs (AMD EPYC, Intel Xeon).", "ωB97M-V single point in our DFT code, with a search for lower electronic states, 2 runs (104 to 112 atoms): 360 to 1,272 s each on 16 vCPUs (AMD EPYC, Intel Xeon).", "search for low forms with the learned potential PET-MAD and D3(BJ) (112 atoms): 1,387 s on 16 vCPUs (AMD EPYC).", "search for a molecule's low forms with the learned potential OrbMol-v2, 4 runs (2 to 28 atoms): 16 to 105 s each on 8 vCPUs (AMD EPYC, Intel Xeon).", "r²SCAN+rVV10 relaxation of a molecule in our DFT code, with the learned potential OrbMol-v2 choosing the steps, 4 runs (2 to 28 atoms): 12 to 39 s each on 16 vCPUs (AMD EPYC).", "r²SCAN+rVV10 single point of a molecule in our DFT code, with a search for lower electronic states, 2 runs (2 to 10 atoms): 32 to 39 s each on 8 vCPUs (AMD EPYC).", "rev-vdW-DF2 single point of a molecule in our DFT code, with a search for lower electronic states, 2 runs (2 to 10 atoms): 18 to 26 s each on 8 vCPUs (AMD EPYC).", "RPBE single point of a molecule in our DFT code, with a search for lower electronic states, 2 runs (2 to 10 atoms): 9 to 13 s each on 8 vCPUs (AMD EPYC).", "HSE06-D3(BJ) single point of a molecule in our DFT code, with a search for lower electronic states, 2 runs (2 to 10 atoms): 19 to 29 s each on 8 vCPUs (AMD EPYC).", "ωB97M-V single point of a molecule in our DFT code, with a search for lower electronic states, 2 runs (2 to 10 atoms): 66 to 83 s each on 8 vCPUs (AMD EPYC).", "r²SCAN+rVV10 single point of a molecule in our DFT code, with a search for lower electronic states, 2 runs (20 to 28 atoms): 36 to 44 s each on 16 vCPUs (AMD EPYC).", "rev-vdW-DF2 single point of a molecule in our DFT code, with a search for lower electronic states, 2 runs (20 to 28 atoms): 24 s each on 16 vCPUs (AMD EPYC).", "RPBE single point of a molecule in our DFT code, with a search for lower electronic states, 2 runs (20 to 28 atoms): 15 to 16 s each on 16 vCPUs (AMD EPYC).", "HSE06-D3(BJ) single point of a molecule in our DFT code, with a search for lower electronic states, 2 runs (20 to 28 atoms): 13 to 15 s each on one H200.", "ωB97M-V single point of a molecule in our DFT code, with a search for lower electronic states, 2 runs (20 to 28 atoms): 17 to 29 s each on one H200."]}